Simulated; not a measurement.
{"formula": "Ag6Zn", "space_group": "R-3m", "property": "relaxed structure and formation energy", "method": {"name": "r²SCAN", "program": "dft", "known_error": "On alloys and other crystals with few anions or none in our tests, it missed measured formation enthalpies by 0.05 eV per atom and volumes by 1.5% on average. Its competing phases and elements may have used any of our builds. Put on one zero, their energies agreed within 0.13 meV per atom in nine of ten, but about one magnetic run in fifty ended in another state."}, "notes": ["A learned potential took the relaxation's first steps, and DFT finished it. No distortion of lower symmetry was looked for, except any that an order of spins or orbitals brings, so the crystal may be unstable against one.", "The hull is built from a list of measured and predicted phases of these elements, in the same method. Most of those were relaxed by a learned potential and then loosely by DFT, which in a few left the potential's cell as it was.", "In our tests the cohesive energies of 22 transition metals missed by 0.4 eV per atom on average, and a compound carries its elements' errors in proportion.", "The states at the Fermi level are averaged over about 0.1 eV.", "A label such as Ag1 counts that element's sites, in the structure's order.", "The formation energy is relative to fcc Ag and hcp Zn.", "Our list of phases has no other structure of this formula, so none was compared."], "caution": "Some of these results are doubtful; see the notes after them.", "values": {"formation_energy_eV_per_atom": 0.023, "energy_above_hull_meV_per_atom": 39, "cohesive_energy_eV_per_atom": 2.65, "band_gap_eV": 0.0, "states_at_fermi_level_per_eV_per_atom": 0.27, "unenhanced_sommerfeld_coefficient_mJ_per_K2_per_mol_of_atoms": 0.64, "density_g_per_cm3": 10.0, "volume_Å3_per_atom": 16.9, "magnetic_order": "none", "dimensions_of_bonding": 3, "is_polar": false, "nearest_neighbours_Å": {"Ag–Zn": 2.74, "Ag–Ag": 2.77}, "neighbours": {"Ag1": "1 Zn at 2.74 Å and 13 Ag at 2.78 to 3.26 Å", "Ag2": "11 Ag at 2.77 to 3.22 Å and 3 Zn at 2.79 Å", "Ag3": "11 Ag (8 at 2.77 to 2.82 and 3 at 3.26 Å) and 3 Zn at 3.24 Å", "Zn": "14 Ag (2 at 2.74, 6 at 2.79 and 6 at 3.24 Å)"}, "lowest_mixture_of_other_formulas": [{"formula": "Ag", "share_of_atoms": 0.571}, {"formula": "Ag2Zn", "space_group": "P-62m", "share_of_atoms": 0.429, "formation_energy_eV_per_atom": -0.038, "structure_is_from": "Alexandria"}], "energy_above_that_mixture_meV_per_atom": 39}, "structure": {"cell": {"a": 4.577, "c": 19.558}, "sites": [["Ag", "6c", 0, 0, 0.1401], ["Ag", "6c", 0, 0, 0.2875], ["Ag", "6c", 0, 0, 0.4289], ["Zn", "3a", 0, 0, 0]], "relaxed_in": "r²SCAN", "before_relaxation": {"source": "a calculated one from the Alexandria database", "space_group": "R-3m", "cell": {"a": 4.632, "c": 19.832}, "sites": [["Ag", "6c", 0, 0, 0.1406], ["Ag", "6c", 0, 0, 0.2879], ["Ag", "6c", 0, 0, 0.4291], ["Zn", "3a", 0, 0, 0]]}}, "notes_on_the_results": {"notes": ["In a separate calculation of its elastic constants at 0 K, a strain lowered the structure's energy, so it came out mechanically unstable. These values are for it undistorted.", "The relaxed crystal is itself among the listed phases, one from Alexandria.", "No lower state came from starting with parallel spins."]}, "run_times": {"relaxation_and_ground_state": ["The learned potential PET-MAD, first guess at the structure, which DFT may not use (7 atoms): 9 s on 4 vCPUs (AMD EPYC).", "r²SCAN single point, 5 runs (7 atoms): from 8 s (108 k-points, spin-polarised) to 13 s (864 k-points) on 4 vCPUs (AMD EPYC), summing to 50 s.", "r²SCAN relaxation (7 atoms, 320 k-points, 4 steps): 12 s on 4 vCPUs (AMD EPYC).", "r²SCAN relaxation (7 atoms, 864 k-points, 5 steps): 14 s on 16 vCPUs (AMD EPYC).", "r²SCAN single point with band energies (7 atoms, 392 k-points, bands at 208 k-points): 20 s on 4 vCPUs (AMD EPYC).", "Together these used 9.8 vCPU-minutes."]}}